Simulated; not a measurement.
{"formula": "PbPu(HF2)2F4", "space_group": "C2/m", "property": "refractive index and optical absorption", "method": {"name": "r²SCAN by independent particles, moved to HSE06's gap, without excitons, local fields, phonons or spin–orbit coupling", "program": "dft", "known_error": "We have no test on magnets, and in our tests on 54 other crystals with direct gaps over 1.2 eV, it missed the refractive index measured below the gap by 3% on average."}, "notes": ["Spin–orbit coupling, which is left out, splits a partly filled f shell, and may change the gap and this spectrum markedly.", "The onsets share the error of HSE06's gap. We have no test on such magnets, and in our tests on four magnetic dioxides of actinides HSE06 missed the measured gap by 0.3 eV on average.", "Coordinates of k are in the reciprocal axes of the conventional cell.", "The remaining notes are on the crystal's structure and ground state.", "A partly filled 5f shell has several states in r²SCAN, and a calculation can end in one that is up to 0.1 eV per atom above the lowest, with another gap and another ranking of the magnetic orders.", "r²SCAN puts the filled 5f levels of plutonium too high and the empty ones too low, so the real gap may be much wider than r²SCAN's, as it was by 1.5 to 2 eV in our tests of three dioxides.", "With spin–orbit coupling a gap in r²SCAN is usually too narrow, so it needn't be nearer the real one than the gap without.", "r²SCAN can choose the wrong magnetic order, or give one to a crystal that really has none."], "caution": "Some of these results are doubtful; see the notes after them.", "values": {"refractive_index_at_long_wavelengths": 1.58, "electronic_permittivity": 2.49, "refractive_index_at_589_nm": 1.6, "refractive_index_at_589_nm_by_polarisation": {"at 60° from c": 1.56, "along b": 1.6, "at 29° from a": 1.63}, "birefringence_at_long_wavelengths": 0.059, "birefringence_at_589_nm": 0.064, "abbe_number": 43, "onset_of_direct_absorption_at_1_per_μm_eV": 3.93, "onset_above_band_gap_eV": 0.66, "onset_of_direct_absorption_at_10_per_μm_eV": 6.0, "direct_absorption_at_589_nm_per_μm": 0, "efficiency_of_an_ideal_solar_cell_0.5_μm_thick_by_direct_absorption_percent": 0.5}, "structure": {"cell": {"a": 12.285, "b": 3.911, "c": 8.393, "beta": 121.26}, "sites": [["Pb", "2a", 0, 0, 0], ["Pu", "2c", 0, 0, 0.5], ["H", "4i", 0.2506, 0, 0.8749], ["F", "4i", 0.0931, 0, 0.3437], ["F", "4i", 0.1493, 0, 0.8328], ["F", "4i", 0.3561, 0, 0.9102], ["F", "4i", 0.3863, 0, 0.3969]], "relaxed_in": "r²SCAN", "starting_structure": "a calculated one from the Alexandria database"}, "ground_state": {"method": "r²SCAN", "program": "dft", "energy_above_hull_meV_per_atom": 56, "magnetic_order": "ferromagnetic", "kind_of_order_is_decided_in_this_method": false}, "notes_on_the_results": {"notes": ["Every transition is moved up by 1.71 eV, which makes the least direct gap 3.27 eV, as in HSE06. That is also its band gap.", "The transition across r²SCAN's least direct gap, at the zone-boundary point k = (0.5, 0.5, −0.5), is forbidden or nearly so: its Kane energy 2|p|²/m is under 0.01 eV. No transition at that point up to 3.0 eV higher has a mean Kane energy of 1 eV.", "Direct absorption that is under 1 per μm, but can still matter in a thick piece, begins at the least direct gap of 3.27 eV.", "Some polarisation reaches 1 per μm at 3.41 eV, but from 4.14 to 4.83 eV none does, and only at 5.70 eV do they all. The first polarisation lies along c and the last at 49° from c, 50° apart. In between, the strongest absorption falls back to 0.03 per μm, at 3.56 eV.", "Up to 10 eV, the mean ε₂, smoothed by 0.1 eV, has peaks of 0.26 at 4.0 eV and 2.4 at 9.1 eV.", "The shift exceeds the gap that it corrects, so the strength of the absorption near the edge is uncertain. Where that absorption is strong, the index is uncertain too, even at long wavelengths. In a magnet one shift for all transitions is crude, and those within an ion's own shell, which colour many such crystals, are missing. With Pb and Pu, spin–orbit coupling could lower the edge by anything from almost nothing to about 1.2 eV, and no value from this spectrum is corrected for that. If p, d or f levels of Pb and Pu form a band edge, spin–orbit coupling mixes them, which can brighten a weak or forbidden transition, though not one that parity forbids, and can shrink the spread between polarisations. r²SCAN misplaces the f levels of Pu, so the transitions from or to them are unreliable.", "A weaker band lies below the main absorption, and the onset at 1 per μm may be either's.", "The remaining notes are on the crystal's structure and ground state.", "The crystal's relaxation moved far from the starting structure.", "The ground state's moments on plutonium are the spins alone, without the orbital moments that spin–orbit coupling brings. The real moments on plutonium, and their order, may be quite different, or they may vanish.", "The magnetic order is undecided, since the lowest states are too close to rank with confidence.", "The gap depends on the order: in r²SCAN and on the same k-points, another state, with opposed spins and no net moment, has a gap that is 0.08 eV wider."]}, "run_times": {"this_property": ["HSE06 single point with band energies, 2 runs (12 atoms, 54 k-points, bands at 5 k-points, spin-polarised): 2.1 to 3.2 min each on 16 vCPUs (Intel Xeon).", "PBEsol+U single point, 2 runs (12 atoms, 24 k-points, spin-polarised): 5 to 6 s each on 4 vCPUs (AMD EPYC).", "PBEsol+U search for the lowest filling of the orbitals (12 atoms, 24 k-points, spin-polarised, light settings): 17 s on 4 vCPUs (AMD EPYC).", "r²SCAN single point with independent-particle optics, 2 runs (12 atoms, 240 k-points, spin-polarised): 20 s (1 k-point for the optics, 30 empty bands) and 69 s (50 empty bands, k·p interpolation between the k-points) on 16 vCPUs (AMD EPYC).", "Together these used 1.8 vCPU-hours."]}}